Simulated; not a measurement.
{"formula": "Pb2P2Se6", "space_group": "P2_1/c", "property": "band gap under pressure", "method": {"name": "r²SCAN+rVV10, from cells of slightly less and more volume with the shape and atoms relaxed, at 0 K", "program": "dft", "known_error": "In our tests of r²SCAN on nine mostly stiff crystals without moments, the gap's dE/d ln V was on average 1.0 eV from the measured one and its dE/dP 7 meV per GPa, though a soft crystal's error per GPa can be many times that."}, "notes": ["The slopes leave out spin–orbit coupling, which can change them.", "The remaining notes are on the crystal's structure and ground state.", "Without spin–orbit coupling, the gap in r²SCAN+rVV10 of a compound of Pb, Bi or Po can be far wider than the real one, as it is in PbTe and Bi₂Te₃.", "With spin–orbit coupling a gap in r²SCAN+rVV10 is usually too narrow, so it needn't be nearer the real one than the gap without."], "caution": "The crystal's structure or ground state is in some doubt; see the notes after the results.", "values": {"gap_slope_with_pressure_meV_per_GPa": -45.0, "gap_slope_with_log_volume_eV": 1.62, "least_direct_gap_slope_with_log_volume_eV": 1.93, "hydrostatic_bulk_modulus_GPa": 35.9}, "structure": {"cell": {"a": 6.955, "b": 7.669, "c": 11.829, "beta": 124.43}, "sites": [["Pb", "4e", 0.2148, 0.1125, 0.2522], ["P", "4e", 0.1236, 0.6079, 0.0635], ["Se", "4e", 0.1082, 0.192, 0.9441], ["Se", "4e", 0.2779, 0.7022, 0.956], ["Se", "4e", 0.3755, 0.0028, 0.7659]], "relaxed_in": "r²SCAN+rVV10", "starting_structure": "a calculated one from the Materials Project"}, "ground_state": {"method": "r²SCAN+rVV10", "program": "dft", "energy_above_hull_meV_per_atom": 0, "band_gap_eV": 1.91, "band_gap_with_spin_orbit_eV": 1.67, "magnetic_order": "none"}, "notes_on_the_results": {"notes": ["With 2% less and more volume (steps of 0.02 in ln V), and the shape and atoms relaxed, the pressure changes by +0.76 and −0.68 GPa, which is a bulk modulus of 35.9 GPa. Each 1% of volume changes a by 0.38%, b by 0.37% and c by 0.28%, and the angles too.", "The r²SCAN+rVV10 gap changes by −32 meV when squeezed and by +32 meV when stretched, so dE/d ln V is 1.62 eV and dE/dP is −45.0 meV per GPa.", "The least direct gap changes by −39 meV when squeezed and by +38 meV when stretched, so its dE/d ln V is 1.93 eV and its dE/dP is −53.8 meV per GPa.", "The remaining notes are on the crystal's structure and ground state.", "The ground state's band edges weren't searched for again with spin–orbit coupling, so its gap with that may be too wide."]}, "run_times": {"this_property": ["r²SCAN+rVV10 relaxation in a fixed cell, 7 runs (20 atoms, 72 k-points): from 18 s (1 step) to 56 s (6 steps) on 16 vCPUs (AMD EPYC), summing to 4.6 min.", "r²SCAN+rVV10 single point with band energies, 3 runs (20 atoms, 24 k-points, bands at 43 k-points): 14 to 18 s each on 16 vCPUs (AMD EPYC), summing to 47 s.", "Together these used 86 vCPU-minutes."]}}